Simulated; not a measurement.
{"material": "amorphous SiO₂/largely crystalline HfO₂ with an oxide layer of 50% Al and 50% Ga", "family": "dipole layers between amorphous silica and largely crystalline hafnia", "design": {"dopant": "Ga", "codopant": "Al", "share": 50}, "added_cations_1e14_per_cm2": {"Al": 3.63, "Ga": 3.63}, "method": "Learned potentials made this structure. NEP89 quenched the two films, and PET-MAD relaxed them, and then, with every mass set to 25 u, melted the middle of the stack at 5000 K, held it at 3200 K for 4.5 ps, cooled it to 1400 K in 9 ps and then to 100 K, and relaxed it. r²SCAN at 500 eV (PAW, Γ point, dipole correction) then relaxed it for up to 12 steps, towards 0.12 eV/Å. Atoms tagged 0 stayed where the potentials put them, and those tagged 2 moved as one body. The undoped stacks' and crystalline oxides' values were calculated beforehand in the DFT code, with the same PAW files. A threshold shift is the vacuum step of a blank, which is the same stack with a layer of HfO₂, less this stack's.", "check_against_measurements": "This method missed its check: for six elements, differences between mean shifts were 0.32 V off, where 0.25 was allowed and predicting no change gives 0.44. That supports a large change's direction, and not its size. The other quantities are unchecked. Measured with Al alone, in other stacks: +40 mV for each 10¹⁴/cm² (Suarez-Segovia et al., IEEE Electron Device Letters), and +0.12 V for 0.56 nm of its oxide (Zheng et al., IEEE Transactions on Electron Devices, 2022). No measured shift was compared for Ga.", "limits": "There is no silicon channel, gate metal or fixed charge, and the layer was put at the interface by hand. The potentials have no explicit long-range electrostatics. PET-MAD's energies favour large dipoles more than r²SCAN's do, so it probably exaggerates differences between layers. The slab's free faces can set its gap. The melt's height is fixed by an assumed volume for each oxide, which the added thickness mostly repeats.", "note": "This is one small glass. Its step scatters from glass to glass by 0.6 to 1.2 V, depending on the layer, so only the mean of many is a prediction. A state's shares are as the DFT code divides it among the atoms, and another division would give other shares.", "zero_of_the_shifts": "The blank only adds HfO₂ to HfO₂, which should shift nothing, yet its vacuum step lies 0.26 ± 0.05 V from that of the stack with no layer, for an unknown cause. So the zero of these shifts is unsure by about that much, and those from the blank were mostly more negative than the measured ones.", "threshold_shift_of_all_cells_V": {"mean": 0.173, "standard_error": 0.076, "cells": 128, "mean_from_the_stack_with_no_layer": 0.437}, "r2SCAN": {"vacuum_step_hafnia_less_silica_eV": -3.405, "slab_gap_eV": 2.923, "highest_filled_state_shares": {"O": 0.96, "Si": 0.02, "Hf": 0.0, "Ga": 0.01, "Al": 0.01}, "lowest_empty_state_shares": {"O": 0.4, "Si": 0.0, "Hf": 0.6, "Ga": 0.0, "Al": 0.0}, "threshold_shift_V": 2.035, "largest_force_left_eV_per_angstrom": 0.084, "dopants": {"Al": {"effective_coordination_number": 3.92, "oxygen_bond_angstrom": 1.767, "share_of_its_oxygens_on_Si": 0.64, "share_of_its_oxygens_on_Hf": 0.14}, "Ga": {"effective_coordination_number": 3.76, "oxygen_bond_angstrom": 1.852, "share_of_its_oxygens_on_Si": 0.54, "share_of_its_oxygens_on_Hf": 0.38}}, "Si_O_Si_bridges": 38, "oxygens_on_one_Si": 20, "O_O_bonds": 0}, "structure_from_the_learned_potentials": {"cell_angstrom": [10.5, 10.5, 29.0], "elements": "O O Si O O O O Si Si O O Si O O O Si O O Si Si Si O O Si O O O Si O O Si Si O O O O O Si Si O O O Si Si O O Si O O Si O O O O O O O O O Si O Si Si O O O O Si Si O O Si Hf O O O Hf Hf O O O Hf O Hf O Hf Hf O O Hf Hf O O O O Hf O O O O Hf Hf O Hf Hf O O O O O O O O O Hf Hf Hf Hf O O O O O Hf O O Hf O O O O Hf O O O Hf Hf O O O Hf O O O Ga O O O O Al Ga O O O Al O Al Ga O Al O O O Ga", "tags": "10001011101011000110110111110011001110110101000100010101111001010000100011221212111121222222212221121212211211221112122212211111111212221122122111111111111111111111", "positions_angstrom": [[7.866, 0.302, 18.121], [0.514, 7.755, 8.294], [7.578, 5.099, 6.332], [5.448, 2.96, 7.686], [3.894, 1.498, 16.026], [6.96, 9.418, 6.115], [7.652, 8.721, 16.511], [10.124, 1.213, 10.374], [2.61, 0.53, 9.784], [1.35, 4.02, 5.748], [5.825, 5.107, 15.733], [0.034, 3.964, 6.732], [1.236, 1.349, 10.052], [4.956, 9.345, 12.696], [3.249, 5.728, 5.978], [6.077, 6.374, 8.586], [7.47, 6.648, 5.758], [9.83, 6.205, 9.983], [4.669, 0.067, 16.011], [3.808, 7.034, 6.742], [5.642, 4.836, 11.084], [7.652, 9.475, 10.407], [5.039, 7.69, 5.913], [8.626, 9.447, 11.698], [0.869, 6.73, 12.086], [7.853, 9.837, 13.045], [5.961, 0.926, 10.938], [2.919, 3.743, 13.004], [6.71, 7.757, 8.019], [0.316, 5.029, 7.924], [6.316, 10.234, 9.923], [4.114, 9.094, 11.357], [4.504, 6.445, 8.116], [2.979, 3.756, 7.819], [0.708, 2.332, 15.894], [3.099, 10.367, 11.172], [9.055, 5.352, 12.337], [4.164, 3.02, 8.643], [9.822, 6.533, 11.58], [9.137, 7.942, 11.876], [4.05, 3.232, 5.495], [1.948, 6.098, 9.775], [5.555, 2.891, 6.08], [3.213, 7.874, 15.853], [9.461, 0.794, 8.926], [3.743, 1.508, 9.052], [9.966, 0.881, 7.397], [5.088, 9.148, 10.028], [0.534, 10.145, 7.084], [2.902, 4.169, 6.228], [2.411, 9.718, 8.824], [6.172, 6.069, 10.165], [6.595, 4.036, 5.568], [6.731, 3.617, 11.5], [0.008, 2.388, 7.12], [9.47, 8.124, 15.033], [6.793, 7.254, 14.361], [2.872, 5.089, 12.064], [3.308, 7.671, 11.43], [0.559, 6.25, 8.935], [9.084, 4.483, 6.167], [7.944, 7.529, 15.387], [1.488, 8.949, 7.738], [4.68, 3.928, 9.994], [8.576, 0.774, 6.587], [6.12, 1.372, 5.905], [6.996, 5.216, 7.868], [7.029, 0.372, 6.841], [2.282, 6.41, 11.356], [2.605, 8.134, 6.852], [6.599, 0.377, 8.465], [6.583, 7.89, 6.395], [1.658, 1.936, 17.434], [3.623, 4.069, 14.489], [6.495, 5.464, 23.497], [1.576, 0.216, 21.69], [4.034, 3.552, 19.377], [2.687, 8.963, 21.972], [8.212, 3.722, 17.847], [9.352, 3.714, 21.492], [9.493, 2.58, 10.926], [4.559, 3.43, 16.036], [5.551, 3.968, 18.092], [9.533, 3.756, 19.401], [4.052, 1.966, 23.461], [4.233, 7.305, 19.346], [0.1, 0.213, 23.078], [4.106, 0.217, 21.497], [9.301, 1.966, 23.452], [2.69, 1.966, 21.981], [7.936, 5.463, 21.969], [9.299, 5.469, 23.448], [6.496, 8.959, 23.497], [2.864, 1.942, 19.851], [1.243, 1.964, 23.505], [5.351, 0.21, 23.082], [4.103, 3.713, 21.497], [2.841, 8.832, 19.776], [5.935, 10.322, 15.12], [6.822, 3.712, 21.69], [9.738, 6.985, 19.474], [5.35, 7.211, 23.075], [3.44, 5.474, 19.768], [5.35, 3.712, 23.082], [7.938, 1.963, 21.974], [0.27, 5.294, 19.541], [6.027, 7.012, 18.251], [1.573, 3.714, 21.691], [8.189, 5.589, 19.662], [8.202, 8.827, 19.722], [9.35, 7.213, 21.485], [6.823, 0.212, 21.687], [8.306, 6.245, 16.331], [6.49, 2.454, 16.121], [6.938, 2.11, 18.1], [0.098, 3.714, 23.08], [6.767, 9.039, 18.31], [2.686, 5.466, 21.975], [1.242, 5.466, 23.499], [9.354, 0.218, 21.49], [3.579, 9.434, 15.703], [4.101, 7.211, 21.491], [6.495, 1.96, 23.501], [4.036, 0.189, 19.356], [8.249, 2.034, 19.866], [0.146, 2.044, 18.857], [9.538, 0.188, 19.287], [3.3, 7.625, 17.546], [8.832, 3.117, 13.927], [1.585, 7.986, 15.839], [5.336, 9.055, 19.728], [0.098, 7.213, 23.072], [0.225, 8.97, 19.64], [1.569, 7.214, 21.68], [4.053, 8.962, 23.447], [7.936, 8.963, 21.967], [6.942, 5.349, 17.417], [5.36, 1.822, 19.349], [6.82, 7.213, 21.68], [1.244, 8.961, 23.497], [1.444, 8.824, 18.012], [9.302, 8.964, 23.442], [4.051, 5.466, 23.452], [0.33, 5.096, 15.445], [0.153, 6.778, 15.818], [2.474, 0.13, 17.979], [3.043, 3.447, 17.571], [10.414, 10.131, 17.386], [3.978, 2.711, 12.345], [6.227, 10.283, 13.398], [0.153, 3.521, 14.558], [8.705, 0.895, 15.436], [0.016, 7.318, 17.666], [9.861, 10.475, 11.4], [7.628, 1.989, 14.696], [1.403, 3.264, 13.25], [5.61, 2.238, 11.972], [8.611, 3.625, 12.098], [6.428, 1.642, 13.427], [5.419, 6.14, 14.195], [5.389, 5.469, 12.566], [3.989, 6.901, 14.908], [5.232, 10.366, 17.59], [9.213, 9.838, 15.961]]}, "structure_after_r2SCAN": {"cell_angstrom": [10.5, 10.5, 29.0], "elements": "O O Si O O O O Si Si O O Si O O O Si O O Si Si Si O O Si O O O Si O O Si Si O O O O O Si Si O O O Si Si O O Si O O Si O O O O O O O O O Si O Si Si O O O O Si Si O O Si Hf O O O Hf Hf O O O Hf O Hf O Hf Hf O O Hf Hf O O O O Hf O O O O Hf Hf O Hf Hf O O O O O O O O O Hf Hf Hf Hf O O O O O Hf O O Hf O O O O Hf O O O Hf Hf O O O Hf O O O Ga O O O O Al Ga O O O Al O Al Ga O Al O O O Ga", "tags": "10001011101011000110110111110011001110110101000100010101111001010000100011221212111121222222212221121212211211221112122212211111111212221122122111111111111111111111", "positions_angstrom": [[7.771, -0.062, 17.907], [0.514, 7.755, 8.294], [7.578, 5.099, 6.332], [5.448, 2.96, 7.686], [3.81, 1.255, 15.861], [6.96, 9.418, 6.115], [7.561, 8.5, 16.158], [10.172, 1.172, 10.349], [2.645, 0.505, 9.786], [1.35, 4.02, 5.748], [5.768, 4.9, 15.533], [0.034, 3.964, 6.732], [1.279, 1.318, 10.072], [5.049, 9.114, 12.546], [3.249, 5.728, 5.978], [6.077, 6.374, 8.586], [7.47, 6.648, 5.758], [9.833, 6.184, 9.988], [4.612, -0.169, 15.683], [3.808, 7.034, 6.742], [5.707, 4.755, 10.96], [7.699, 9.344, 10.35], [5.039, 7.69, 5.913], [8.684, 9.385, 11.637], [0.895, 6.633, 12.082], [7.912, 9.856, 12.98], [6.025, 0.677, 11.02], [2.886, 3.542, 12.75], [6.71, 7.757, 8.019], [0.316, 5.029, 7.924], [6.355, 10.084, 9.85], [4.139, 8.964, 11.246], [4.504, 6.445, 8.116], [2.979, 3.756, 7.819], [0.748, 2.021, 15.569], [3.168, 10.282, 11.139], [9.07, 5.285, 12.329], [4.164, 3.02, 8.643], [9.842, 6.474, 11.58], [9.178, 7.889, 11.9], [4.05, 3.232, 5.495], [1.95, 6.056, 9.731], [5.555, 2.891, 6.08], [3.166, 7.66, 15.484], [9.461, 0.794, 8.926], [3.743, 1.508, 9.052], [9.966, 0.881, 7.397], [5.096, 9.039, 9.898], [0.534, 10.145, 7.084], [2.902, 4.169, 6.228], [2.411, 9.718, 8.824], [6.2, 6.069, 10.164], [6.595, 4.036, 5.568], [6.799, 3.51, 11.261], [0.008, 2.388, 7.12], [9.433, 7.881, 14.756], [6.805, 6.986, 14.067], [2.86, 4.957, 11.94], [3.316, 7.563, 11.355], [0.559, 6.25, 8.935], [9.084, 4.483, 6.167], [7.925, 7.27, 15.112], [1.488, 8.949, 7.738], [4.684, 3.918, 9.95], [8.576, 0.774, 6.587], [6.12, 1.372, 5.905], [6.996, 5.216, 7.868], [7.029, 0.372, 6.841], [2.289, 6.313, 11.301], [2.605, 8.134, 6.852], [6.599, 0.377, 8.465], [6.583, 7.89, 6.395], [1.756, 1.647, 17.068], [3.538, 3.798, 14.262], [6.455, 5.108, 23.119], [1.536, -0.14, 21.313], [4.022, 3.233, 19.029], [2.647, 8.607, 21.595], [8.254, 3.377, 17.478], [9.313, 3.358, 21.115], [9.546, 2.532, 10.896], [4.523, 3.226, 15.766], [5.597, 3.684, 17.891], [9.561, 3.364, 19.02], [4.013, 1.61, 23.084], [4.173, 6.972, 18.964], [0.06, -0.144, 22.7], [4.066, -0.14, 21.119], [9.261, 1.609, 23.075], [2.65, 1.609, 21.604], [7.897, 5.107, 21.592], [9.26, 5.112, 23.071], [6.456, 8.603, 23.12], [2.84, 1.61, 19.473], [1.204, 1.608, 23.127], [5.311, -0.146, 22.704], [4.063, 3.357, 21.12], [2.786, 8.482, 19.416], [5.888, 10.274, 14.791], [6.782, 3.355, 21.312], [9.688, 6.648, 19.089], [5.31, 6.854, 22.698], [3.381, 5.146, 19.426], [5.311, 3.356, 22.705], [7.899, 1.606, 21.597], [0.213, 4.957, 19.235], [5.981, 6.684, 17.961], [1.533, 3.358, 21.314], [8.121, 5.256, 19.261], [8.168, 8.421, 19.366], [9.31, 6.856, 21.108], [6.783, -0.144, 21.31], [8.278, 6.016, 16.099], [6.412, 2.293, 15.849], [6.948, 1.773, 17.734], [0.058, 3.357, 22.703], [6.701, 8.689, 17.997], [2.647, 5.109, 21.598], [1.202, 5.11, 23.121], [9.314, -0.139, 21.113], [3.546, 9.206, 15.292], [4.061, 6.855, 21.114], [6.456, 1.604, 23.124], [3.994, -0.155, 18.973], [8.231, 1.731, 19.509], [0.156, 1.682, 18.497], [9.524, -0.161, 18.904], [3.279, 7.375, 17.164], [8.842, 2.94, 13.766], [1.542, 7.766, 15.48], [5.275, 8.722, 19.406], [0.058, 6.857, 22.695], [0.189, 8.633, 19.292], [1.53, 6.858, 21.303], [4.013, 8.605, 23.07], [7.897, 8.606, 21.59], [6.982, 5.035, 17.201], [5.323, 1.46, 18.945], [6.781, 6.857, 21.302], [1.205, 8.604, 23.12], [1.39, 8.505, 17.646], [9.262, 8.608, 23.065], [4.011, 5.11, 23.075], [0.367, 4.822, 15.193], [0.15, 6.52, 15.455], [2.403, -0.211, 17.631], [3.016, 3.256, 17.262], [10.302, 9.755, 17.034], [3.956, 2.531, 12.082], [6.216, 10.289, 13.048], [0.177, 3.26, 14.293], [8.566, 0.81, 15.488], [0.05, 6.944, 17.328], [9.92, 10.4, 11.342], [7.614, 1.856, 14.503], [1.375, 3.027, 12.944], [5.626, 2.183, 11.774], [8.604, 3.576, 11.984], [6.409, 1.659, 13.252], [5.416, 5.928, 14.018], [5.384, 5.184, 12.466], [3.933, 6.654, 14.578], [5.158, 9.977, 17.234], [9.086, 9.646, 15.579]]}, "run_times": ["melt and quench of 2 cells with the learned potential PET-MAD, 64 runs (164 atoms): 2,013 to 5,082 s each on 4 vCPUs (AMD EPYC, Intel Xeon).", "r²SCAN relaxation, 128 runs (164 atoms): 107 to 628 s each on 16 vCPUs (AMD EPYC, Intel Xeon).", "HSE06 single point, 4 runs (164 atoms): 346 to 918 s each on 16 vCPUs (AMD EPYC, Intel Xeon)."]}